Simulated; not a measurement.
{"formula": "Ba3SrSb2O9", "space_group": "P-1", "property": "orbital make-up of the electronic states", "method": {"name": "r²SCAN, with Löwdin's projections of the states", "program": "our DFT code", "known_error": "In our tests on 61 crystals, our DFT code and VASP agreed within 0.05 eV on a centre and 1 point on a share nine times in ten, but another choice of orbitals often changes a share by 10 to 60% of itself, and typically moves a centre by 0.1 eV, or by 0.3 for an early metal's d and 0.7 for a metal's p."}, "notes": ["Our DFT code projects the states on free atoms' orbitals, made orthogonal by Löwdin's method, and our own script averages over energy, so counts and shares are approximate.", "A shell's centre is the mean energy of the middle 80% of its filled states, over all its element's atoms, and its marks are the means around their 10% and 90% points. Its count includes its share of the bonds, so a formally empty shell has one too.", "What a shell has below the lowest energy that is counted, as in the 2s bands of N, O and F, is left out, so its count can be short.", "Energies are from the valence-band top, and states are counted down to −12 eV, or −17 for Ba 5p and Sb 5s. A shell may have gaps between its marks, so its centre is a mean and needn't be a level. Weight in a distant band can pull a mark far out, and the centre too.", "The shares of the highest filled and the lowest empty state are means over any states that are degenerate with them. Those within 0.3 eV can differ, since a flatter band nearby can outweigh that state.", "The empty d shells of Ba and Sr are projected on for the shares, and not for the counts.", "The d shells of Ba and Sr are wide enough to take in part of the neighbours' states, so their weight in the filled states can be too high.", "These states are calculated without spin–orbit coupling, which would split Ba 5p and Sb 5p.", "The remaining notes are on the crystal's structure and ground state.", "The gap in r²SCAN is typically 20 to 30% too narrow, by our tests."], "caution": "Some of these results are doubtful; see the notes after them.", "values": {"filled_shells": {"Ba 5p": {"electrons_per_atom": 5.9, "centre_eV": -10.63, "lower_mark_eV": -10.9, "upper_mark_eV": -10.1}, "Sb 5s": {"electrons_per_atom": 0.7, "centre_eV": -6.97, "lower_mark_eV": -7.7, "upper_mark_eV": -6.5}, "Sb 5p": {"electrons_per_atom": 1.1, "centre_eV": -3.65, "lower_mark_eV": -4.3, "upper_mark_eV": -2.9}, "O 2p": {"electrons_per_atom": 5.2, "centre_eV": -1.49, "lower_mark_eV": -4.3, "upper_mark_eV": -0.3}}, "shares_within_0.3_eV_of_the_valence_band_top_percent": {"O 2p": 95, "Ba 5d": 2, "the rest": 2}, "shares_within_0.3_eV_of_the_conduction_band_bottom_percent": {"O 2p": 22, "Sb 5s": 17, "Ba 5d": 2, "the rest": 59}, "shares_of_the_highest_filled_state_percent": {"O 2p": 96, "Ba 5d": 2, "the rest": 2}, "shares_of_the_lowest_empty_state_percent": {"O 2p": 19, "Sb 5s": 16, "Ba 5d": 1, "the rest": 64}}, "structure": {"cell": {"a": 6.114, "b": 6.118, "c": 15.173, "alpha": 90.17, "beta": 91.99, "gamma": 119.79}, "sites": [["Ba", "2i", 0.0115, 1.005, 0.2498], ["Ba", "2i", 0.3087, 0.6465, 0.9067], ["Ba", "2i", 0.3567, 0.6781, 0.5976], ["Sr", "1a", 0, 0, 0], ["Sr", "1b", 0, 0, 0.5], ["Sb", "2i", 0.3087, 0.6493, 0.344], ["Sb", "2i", 0.3591, 0.6874, 0.1562], ["O", "2i", 0.0542, 0.5641, 0.2346], ["O", "2i", 0.0815, 0.327, 0.3939], ["O", "2i", 0.1761, 0.8421, 0.3981], ["O", "2i", 0.1774, 0.3999, 0.0767], ["O", "2i", 0.2756, 0.908, 0.0906], ["O", "2i", 0.3131, 0.1996, 0.891], ["O", "2i", 0.4151, 0.2602, 0.5713], ["O", "2i", 0.4378, 0.486, 0.2544], ["O", "2i", 0.5151, 0.9468, 0.2612]], "relaxed_in": "r²SCAN", "starting_structure": "a measured one from the Crystallography Open Database"}, "ground_state": {"method": "r²SCAN", "program": "our DFT code", "energy_above_hull_meV_per_atom": 0, "magnetic_order": "none"}, "notes_on_the_results": {"notes": ["The highest energy at which Ba 5p holds most of the states is −10.26 eV, and the next band begins 2.85 eV above that.", "The rest of the states lies in shells that aren't named, such as most elements' outer s, or in no orbital, as between the atoms. At the conduction-band bottom it is so large that the named shells are a poor description. Most metals' empty p shells aren't projected on, so their neighbours' counts and shares take in part of that weight."]}, "run_times": {"this_property": ["Our DFT code, r²SCAN single point with density of states, 2 runs (30 atoms, 75 k-points, 484-point k-mesh for the density of states): 2.1 to 2.4 min each on 16 vCPUs (AMD EPYC).", "Of these, the runs added for the analysis of the shells (methods run: r²SCAN) used 38 vCPU-minutes.", "Of these, the runs added for the analysis of the band edges (methods run: r²SCAN) used 34 vCPU-minutes.", "A calculation may also rest on runs that weren't added for it."]}}